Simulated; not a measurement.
{"formula": "CuAl", "space_group": "C2/m", "property": "a calculation that gave no result", "of": {"calculation": "a search for hops in a learned potential", "settings": {"ion": "Al", "by": "vacancy"}}, "method": {"name": "a search for hops in a learned potential, for the crystal as relaxed in r²SCAN", "program": "UPET 0.3.1, and the DFT code"}, "structure": {"cell": {"a": 11.989, "b": 4.064, "c": 6.859, "beta": 124.98}, "sites": [["Cu", "2a", 0, 0, 0], ["Cu", "4i", 0.1088, 0, 0.4455], ["Cu", "4i", 0.2579, 0, 0.2753], ["Al", "2d", 0, 0.5, 0.5], ["Al", "4i", 0.1557, 0, 0.8499], ["Al", "4i", 0.3773, 0, 0.7591]], "relaxed_in": "r²SCAN", "starting_structure": "a measured one from the Crystallography Open Database"}, "ground_state": {"method": "r²SCAN", "program": "dft", "energy_above_hull_meV_per_atom": 0, "magnetic_order": "none"}, "notes_on_the_results": {"notes": ["No barrier is given for Al by vacancies, since the lowest path that was found between Al's own sites needs a hop of 2.87 Å, while Cu's lie 2.38 Å from them, so that a cycle of jumps through those, which isn't tried, may be lower. So DFT had no sound path to calculate. The search ran in the learned potential PET-MAD, in a supercell of 60 atoms that repeats every 8.5 Å, with the crystal's lattice held. The vacancy and its saddles were then relaxed again in a cell of 300 atoms (16.3 Å), whose energies are given. The vacancy is lowest at Al1. It is 0.39 eV higher at Al2 and 0.63 eV higher at Al3. Energies are counted from the vacancy's lowest form. The vacancy's lowest hops are one from Al1 to Al2, of 2.87 Å, with its saddle at 0.75 eV; one from Al1 to Al3, of 2.88 Å along [1 0 −2], at 0.76 eV; one from Al2 to Al2, of 2.85 Å, at 0.92 eV; one from Al2 to Al3, of 3.06 Å along [2 0 −1], at 1.09 eV. Of 13 candidate hops, 4 were followed to a saddle. As the potential relaxes them, without DFT, the hops that it followed to a saddle cross the crystal along b at 0.75 eV, which fails a check and may be far off. That figure doesn't count as a value. Every barrier, place, length and energy here, but the perfect crystal's, comes from structures that the learned potential relaxed and DFT didn't. Within one search, any second potential only recalculates the energies, with no atom moved, and its figures aren't given here."]}, "run_times": {"this_calculation": ["The learned potential PET-MAD, relaxations and nudged elastic bands for a vacancy's hops (59 atoms, at least 4 paths, minima and saddles relaxed again with 299 atoms): 2.3 min on 16 vCPUs (AMD EPYC)."]}}